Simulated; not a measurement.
{"material": "amorphous Hf₀.₇Si₀.₃O₂ on monolayer MoSe₂", "family": "amorphous insulators on monolayer channels", "design": {"channel": "MoSe2", "host": "Hf", "guest": "Si", "share": 0.3, "nitrogen": 0}, "what": "one cell of amorphous Hf₀.₇Si₀.₃O₂", "formula": "Hf24O68Si10", "method": "Quenched from the melt with the learned potential PET-MAD, which also gave the vibrations, and relaxed with its cell in r²SCAN (our DFT code). The gap with vibrations is from one snapshot, so its difference from the gap at rest is noisy. A gap is at Γ. It passes over one filled level for every 20 anions, and up to as many empty ones that are spread over fewer than ten atoms. The optical permittivity is from r²SCAN in VASP.", "check_against_measurements": {"summary": "This method failed its check, against 20 barriers for holes by photoemission on MoS₂ and WS₂ of one or more layers. A change of insulator was 1.31 eV off (root mean square), where 0.5 was allowed and predicting no change gives 1.28. The values were 1.0 eV off, and the worst, one each of TiO₂ and ZnO, 2.5 eV. Three changes of channel on silica were 0.95 eV off, against 0.57. Six conduction edges by internal photoemission were from 0.4 eV too low to 1.4 eV too high. These figures are from before hydrogen was tethered to the anions in the melt. The channel's gap, which the barrier for electrons subtracts, is unchecked, as are the density, the permittivity and the bonds.", "properties": {}}, "caveats": ["By our own rule, a cell is partly crystallised if its cations' strongest Bragg peak is over half a perfect crystal's. Glassy ones have 0.15 to 0.4 of it, and some lie between.", "The hybrid's gaps of these glasses can miss those of real films by about 2 eV either way. Silica's is 9.9 eV against a measured 8.9 (Afanas'ev and Stesmans, 2000)."], "quench_ps": 14.1, "partly_crystallised": false, "density_g_cm3": 6.469, "optical_permittivity_zz": 3.303, "gap_ev": {"r2scan": 4.989, "hse06": 6.072, "dielectric_dependent_pbe0": 7.329, "dielectric_dependent_pbe0_with_vibrations": 7.135}, "cations": {"Hf": {"anions_around": 5.875, "median_bond_angstrom": 2.081}, "Si": {"anions_around": 4.0, "median_bond_angstrom": 1.624}}, "largest_force_left_ev_angstrom": 0.035, "structure_from_learned_potential": {"lattice_angstrom": [[11.314, 0.0, 0.0], [0.0, 11.314, 0.0], [0.0, 0.0, 11.314]], "sites_fractional": [["Hf", 0.8775, 0.3926, 0.2653], ["O", 0.9014, 0.1257, 0.0391], ["Hf", 0.9685, 0.7157, 0.5842], ["O", 0.3971, 0.7454, 0.2525], ["Si", 0.1, 0.929, 0.6713], ["O", 0.7675, 0.2515, 0.8947], ["O", 0.3257, 0.8891, 0.063], ["Hf", 0.8451, 0.9795, 0.5011], ["O", 0.5254, 0.84, 0.8623], ["O", 0.4348, 0.3137, 0.1497], ["O", 0.5598, 0.9021, 0.2268], ["Hf", 0.3821, 0.9301, 0.2269], ["O", 0.0962, 0.0246, 0.076], ["O", 0.1105, 0.9814, 0.8021], ["O", 0.3405, 0.5587, 0.5386], ["Hf", 0.0321, 0.0898, 0.9181], ["Si", 0.4734, 0.1919, 0.0815], ["Hf", 0.5657, 0.7029, 0.2343], ["Hf", 0.3734, 0.7526, 0.9491], ["Hf", 0.3996, 0.4083, 0.6099], ["O", 0.8632, 0.7978, 0.4584], ["O", 0.388, 0.2801, 0.4998], ["O", 0.4312, 0.0522, 0.6618], ["O", 0.4776, 0.3369, 0.7504], ["O", 0.1378, 0.7887, 0.6648], ["O", 0.4398, 0.2093, 0.9436], ["O", 0.5252, 0.5205, 0.2174], ["O", 0.709, 0.4742, 0.3599], ["O", 0.8818, 0.0652, 0.8228], ["Hf", 0.9227, 0.7438, 0.2948], ["O", 0.1758, 0.7696, 0.9472], ["Si", 0.8593, 0.6538, 0.8776], ["Si", 0.6975, 0.9266, 0.2663], ["Hf", 0.4012, 0.2215, 0.3356], ["O", 0.5592, 0.5135, 0.5904], ["O", 0.2132, 0.877, 0.2696], ["O", 0.3272, 0.7868, 0.4698], ["Hf", 0.1889, 0.3885, 0.8966], ["Hf", 0.7666, 0.1551, 0.7373], ["O", 0.4014, 0.1031, 0.1699], ["Hf", 0.727, 0.477, 0.5386], ["O", 0.9291, 0.6681, 0.0025], ["O", 0.3538, 0.6221, 0.0546], ["Hf", 0.0277, 0.5475, 0.0926], ["O", 0.0165, 0.3389, 0.6427], ["O", 0.1882, 0.9942, 0.58], ["O", 0.2667, 0.5267, 0.2947], ["O", 0.8156, 0.5173, 0.8663], ["Si", 0.9007, 0.2941, 0.5712], ["Hf", 0.3515, 0.9556, 0.5393], ["O", 0.2497, 0.3002, 0.2963], ["O", 0.7759, 0.3302, 0.6443], ["O", 0.083, 0.5697, 0.6407], ["O", 0.9649, 0.9072, 0.6233], ["O", 0.6999, 0.9728, 0.3993], ["Si", 0.1772, 0.4159, 0.3373], ["O", 0.7124, 0.3822, 0.1645], ["O", 0.1585, 0.413, 0.4786], ["O", 0.6104, 0.1617, 0.0895], ["Hf", 0.1452, 0.6724, 0.8008], ["Hf", 0.7352, 0.0828, 0.9988], ["O", 0.7054, 0.9117, 0.9967], ["O", 0.5571, 0.306, 0.3362], ["O", 0.8325, 0.5991, 0.58], ["O", 0.0654, 0.7025, 0.4211], ["O", 0.7416, 0.787, 0.2489], ["O", 0.7729, 0.0185, 0.1859], ["O", 0.0552, 0.4393, 0.2703], ["Hf", 0.3474, 0.471, 0.1292], ["O", 0.2303, 0.4033, 0.7055], ["Hf", 0.1375, 0.8515, 0.1035], ["Hf", 0.759, 0.3985, 0.9795], ["O", 0.3593, 0.4175, 0.9373], ["Hf", 0.467, 0.6782, 0.5397], ["O", 0.9736, 0.8694, 0.1826], ["Hf", 0.2273, 0.7068, 0.3405], ["O", 0.9213, 0.2279, 0.2579], ["O", 0.1816, 0.4345, 0.0748], ["O", 0.0882, 0.529, 0.8955], ["Si", 0.6143, 0.4155, 0.2653], ["O", 0.1093, 0.2395, 0.8933], ["O", 0.635, 0.081, 0.8393], ["Si", 0.4746, 0.3417, 0.8908], ["O", 0.7071, 0.0129, 0.6362], ["O", 0.116, 0.6849, 0.1855], ["O", 0.3845, 0.0409, 0.3867], ["O", 0.7339, 0.7268, 0.8689], ["O", 0.8861, 0.1524, 0.579], ["O", 0.5838, 0.4063, 0.9528], ["O", 0.4885, 0.8366, 0.6172], ["Hf", 0.9487, 0.0631, 0.2054], ["O", 0.881, 0.3725, 0.4546], ["O", 0.9157, 0.4115, 0.077], ["Hf", 0.5609, 0.9636, 0.7252], ["O", 0.9528, 0.0156, 0.3746], ["O", 0.3215, 0.6699, 0.8019], ["O", 0.5726, 0.6847, 0.4077], ["Si", 0.6394, 0.7987, 0.9476], ["O", 0.5636, 0.7239, 0.0442], ["O", 0.9489, 0.7033, 0.7749], ["Si", 0.1197, 0.4355, 0.6138], ["O", 0.8971, 0.5853, 0.2311]]}, "structure_after_r2scan": {"lattice_angstrom": [[11.249, -0.144, 0.133], [-0.144, 11.396, -0.044], [0.133, -0.044, 11.322]], "sites_fractional": [["Hf", 0.8761, 0.3916, 0.2655], ["O", 0.9047, 0.1265, 0.041], ["Hf", 0.9695, 0.7162, 0.5839], ["O", 0.395, 0.7476, 0.2484], ["Si", 0.1027, 0.9295, 0.6719], ["O", 0.7739, 0.2494, 0.8963], ["O", 0.3302, 0.8867, 0.0622], ["Hf", 0.8475, 0.9772, 0.5028], ["O", 0.5288, 0.8362, 0.8617], ["O", 0.4374, 0.3135, 0.1474], ["O", 0.5614, 0.9026, 0.2285], ["Hf", 0.3846, 0.9327, 0.2255], ["O", 0.0987, 0.025, 0.074], ["O", 0.111, 0.9811, 0.8031], ["O", 0.3371, 0.5557, 0.5433], ["Hf", 0.0342, 0.0903, 0.9189], ["Si", 0.476, 0.1923, 0.08], ["Hf", 0.5628, 0.703, 0.2333], ["Hf", 0.3753, 0.7479, 0.9509], ["Hf", 0.3967, 0.4077, 0.6097], ["O", 0.8632, 0.7977, 0.4607], ["O", 0.3788, 0.2817, 0.4973], ["O", 0.4365, 0.0524, 0.6602], ["O", 0.4718, 0.3356, 0.7482], ["O", 0.1405, 0.7914, 0.6654], ["O", 0.4429, 0.2057, 0.9424], ["O", 0.5245, 0.5207, 0.2196], ["O", 0.7066, 0.4741, 0.3633], ["O", 0.8814, 0.0638, 0.8274], ["Hf", 0.9218, 0.7426, 0.2959], ["O", 0.1782, 0.7685, 0.9472], ["Si", 0.8604, 0.6523, 0.8788], ["Si", 0.6989, 0.9246, 0.2684], ["Hf", 0.396, 0.2227, 0.3345], ["O", 0.5571, 0.5143, 0.5894], ["O", 0.2138, 0.8798, 0.2685], ["O", 0.3271, 0.7857, 0.4686], ["Hf", 0.1872, 0.3916, 0.8962], ["Hf", 0.7698, 0.1522, 0.7404], ["O", 0.3992, 0.1031, 0.1666], ["Hf", 0.7252, 0.4733, 0.5415], ["O", 0.9284, 0.6688, 0.0034], ["O", 0.3562, 0.616, 0.0536], ["Hf", 0.0276, 0.5505, 0.0905], ["O", 0.0089, 0.3461, 0.6445], ["O", 0.1937, 0.9959, 0.581], ["O", 0.2644, 0.5314, 0.2943], ["O", 0.8177, 0.5155, 0.868], ["Si", 0.8965, 0.2948, 0.5716], ["Hf", 0.3564, 0.9553, 0.5382], ["O", 0.2497, 0.308, 0.2907], ["O", 0.7701, 0.3268, 0.646], ["O", 0.0851, 0.5734, 0.6388], ["O", 0.9682, 0.9073, 0.6226], ["O", 0.7031, 0.9691, 0.402], ["Si", 0.1747, 0.4195, 0.337], ["O", 0.7103, 0.3851, 0.1646], ["O", 0.154, 0.4123, 0.4779], ["O", 0.6129, 0.1618, 0.0891], ["Hf", 0.1476, 0.6739, 0.7987], ["Hf", 0.7387, 0.0806, 0.999], ["O", 0.7096, 0.9099, 0.994], ["O", 0.5525, 0.3075, 0.3359], ["O", 0.8334, 0.596, 0.5786], ["O", 0.0637, 0.7034, 0.4201], ["O", 0.741, 0.7864, 0.2498], ["O", 0.7745, 0.0169, 0.1865], ["O", 0.0528, 0.4413, 0.2722], ["Hf", 0.3459, 0.4664, 0.1292], ["O", 0.2256, 0.4063, 0.7052], ["Hf", 0.1392, 0.8547, 0.1029], ["Hf", 0.7607, 0.3957, 0.9803], ["O", 0.3587, 0.4102, 0.9391], ["Hf", 0.4623, 0.6782, 0.5428], ["O", 0.9749, 0.8712, 0.1876], ["Hf", 0.227, 0.7104, 0.3367], ["O", 0.9194, 0.2294, 0.2545], ["O", 0.1787, 0.4375, 0.0737], ["O", 0.089, 0.5316, 0.8953], ["Si", 0.6123, 0.4182, 0.267], ["O", 0.1086, 0.2416, 0.8917], ["O", 0.6352, 0.0792, 0.8423], ["Si", 0.4745, 0.3377, 0.8886], ["O", 0.7102, 0.0085, 0.6388], ["O", 0.1146, 0.6886, 0.1843], ["O", 0.3862, 0.0419, 0.3853], ["O", 0.7351, 0.722, 0.8689], ["O", 0.8876, 0.1535, 0.5809], ["O", 0.5861, 0.4024, 0.9474], ["O", 0.4858, 0.8373, 0.6183], ["Hf", 0.9503, 0.0647, 0.2058], ["O", 0.8755, 0.3689, 0.4544], ["O", 0.9167, 0.4123, 0.077], ["Hf", 0.5601, 0.963, 0.7263], ["O", 0.9545, 0.0225, 0.3757], ["O", 0.3248, 0.6683, 0.8005], ["O", 0.5642, 0.6863, 0.4059], ["Si", 0.6415, 0.797, 0.9457], ["O", 0.5636, 0.7239, 0.044], ["O", 0.951, 0.703, 0.7754], ["Si", 0.1175, 0.4392, 0.6138], ["O", 0.8964, 0.5845, 0.2325]]}, "run_times": ["r²SCAN and HSE06 on the channel in our DFT code, 2 runs (3 to 12 atoms): 10 to 58 s each on 16 vCPUs (AMD EPYC).", "melt, quench and vibrations of the glass with PET-MAD, 6 runs (102 atoms): 1,969 to 2,621 s each on 4 vCPUs (AMD EPYC).", "r²SCAN relaxation of the glass in our DFT code, 6 runs (102 atoms): 174 to 953 s each on 16 vCPUs (AMD EPYC, Intel Xeon).", "levels of the glass in our DFT code, once with HSE06 and twice with dielectric-dependent PBE0, 6 runs (102 atoms): 341 to 704 s each on 16 vCPUs (AMD EPYC, Intel Xeon).", "melt and quench of the film with PET-MAD, 16 runs (132 atoms): 1,466 to 2,608 s each on 4 vCPUs (AMD EPYC).", "relaxation of the sheet on the film with PET-MAD and D3, 16 runs (168 atoms): 446 to 769 s each on 4 vCPUs (AMD EPYC).", "r²SCAN+rVV10 relaxation of the stack in our DFT code, 16 runs (168 atoms): 84 to 420 s each on 16 vCPUs (AMD EPYC, Intel Xeon)."]}